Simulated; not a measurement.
{"formula": "Y5Ru2Te2", "space_group": "Cmce", "property": "Bader charges", "method": {"name": "r²SCAN+rVV10, with Bader's analysis of the density", "program": "our DFT code", "known_error": "In our tests on over 100 crystals, our DFT code's and VASP's mean charges of an element differed by 0.01 e in the median, and by about 0.3 e at most, in perchlorates, where our DFT code's match a calculation with all the electrons."}, "notes": ["Sites are numbered by element in the order of the structure's list, and are given only where an element's atoms differ by 0.05 e or more.", "A Bader charge is not an oxidation state: in a salt it's usually smaller, and in an alloy it also counts how the atoms share the space.", "Our own script averages the atoms' charges, and gives any maximum of the density on a bond between two like atoms of a non-metal or metalloid to those atoms.", "Electrons between the atoms, as in an electride, count as an atom's unless the density has a maximum there.", "The values leave out spin–orbit coupling."], "caution": "The crystal's structure or ground state is in some doubt; see the notes after the results.", "structure": {"cell": {"a": 15.705, "b": 7.731, "c": 7.66}, "sites": [["Y", "4a", 0, 0, 0], ["Y", "16g", 0.1191, 0.1712, 0.3311], ["Ru", "8f", 0, 0.1213, 0.6165], ["Te", "8d", 0.2114, 0, 0]], "relaxed_in": "r²SCAN+rVV10", "starting_structure": "a calculated one from the Alexandria database"}, "values": {"mean_charges_e": {"Y": 1.55, "Ru": -2.39, "Te": -1.49}, "charges_of_unlike_sites_e": {"Y1": 1.42, "Y2": 1.59}, "mean_basin_volumes_Å3": {"Y": 17.1, "Ru": 32.4, "Te": 41.2}}, "ground_state": {"method": "r²SCAN+rVV10", "program": "our DFT code", "energy_above_hull_meV_per_atom": 20, "magnetic_order": "none"}, "notes_on_the_results": {"notes": ["The remaining notes are on the crystal's structure and ground state.", "Learned potentials relaxed some other structures of this formula and put them higher, and DFT didn't calculate them, so one may still be lower."]}, "run_times": {"this_property": ["Our DFT code, r²SCAN+rVV10 single point with Bader charges (18 atoms, 200 k-points): 33 s on 16 vCPUs (AMD EPYC)."]}}